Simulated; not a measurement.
{"formula": "Ti2Fe3Ge", "space_group": "P6_3/mmc", "property": "optical response and colour of a metal", "method": {"name": "r²SCAN", "program": "dft", "known_error": "In our tests on 21 metals, its reflectance near 633 nm missed the measured one by 4 percentage points in the median, but by 19 to 28 in copper, TiN and AuAl₂, and in an earlier test by 38 in VN."}, "notes": ["The spectrum is that of independent particles, without local fields or spin–orbit coupling. The free electrons' damping isn't calculated, but taken as 0.1 eV. The transitions between bands are smeared by 0.1 eV, and their lifetimes, which would smooth peaks and dips, are left out.", "A reflectance is a flat surface's at normal incidence, and the colour is that of its mirror reflection in daylight. They and ε are means over polarisations. The film is free-standing and has that mean ε, and the sunlight is AM1.5G. The sphere is far smaller than the wavelength, and a value for a range is a mean over photon energy.", "These are the figures of the magnetic order that is given, and can change much with that order. The plasma energy and colour can be far off if the moments are false.", "The lowest plasmon is taken as the first energy at which ε₁ rises through zero with an ε₂ under 2, or under 5 if that zero is sharp. The strongest peak of energy loss can lie far higher. Over 8 eV ε₁ often grazes zero, so the plasmon can be many eV wide, and another zero could have counted. Its energy hasn't been tested against measurement.", "The remaining notes are on the crystal's structure and ground state.", "r²SCAN can give a metal moments that are too large, or that the real one lacks, and can choose the wrong order."], "structure": {"cell": {"a": 4.824, "c": 7.982}, "sites": [["Ti", "4f", "1/3", "2/3", 0.0643], ["Fe", "6h", 0.8281, 0.6562, 0.25], ["Ge", "2a", 0, 0, 0]], "relaxed_in": "r²SCAN", "starting_structure": "a calculated one from the Alexandria database"}, "values": {"unscreened_plasma_energy_of_free_electrons_eV": 2.67, "least_unscreened_plasma_energy_over_polarisations_eV": 2.26, "polarisation_of_plasmon_and_onset": "along c", "lowest_plasmon_eV": 18.77, "interband_onset_eV": null, "reflectance_percent": {"450 nm": 54, "550 nm": 57, "633 nm": 57, "650 nm": 57}, "permittivity_at_633_nm": {"ε1": 0.71, "ε2": 26}, "interband_ε2": {"0.5 eV": 71, "0.75 eV": 57, "1 eV": 47, "1.25 eV": 38, "1.5 eV": 33, "2 eV": 26, "3 eV": 18, "5 eV": 6.3}, "colour_CIELAB": {"L*": 80, "a*": 0, "b*": 3, "C*": 3}, "sunlight_absorbed_by_an_opaque_piece_percent": 40, "daylight_through_a_10_nm_film_percent": 19, "width_of_hyperbolic_range_eV": 0.0, "absorption_of_a_small_sphere_in_water_um2_per_um3": {"400 to 700 nm": 13, "700 to 1350 nm": 3.9}, "mean_interband_ε2_from_800_to_2500_nm": 48}, "ground_state": {"method": "r²SCAN", "program": "dft", "energy_above_hull_meV_per_atom": 0, "magnetic_order": "ferrimagnetic"}, "notes_on_the_results": {"notes": ["The free electrons' plasma energy is 2.67 eV (2.3 across c and 3.3 along c). The plasmon is given for light polarised along c, where the crystal conducts best. That polarisation's ε₁ first rises through zero at 0.37 eV, but with an ε₂ of 109 that is too damped to count as a plasmon. The lowest zero that is sharp, or has little loss, is the plasmon at 18.77 eV.", "For light polarised along c, the ε₂ of the transitions between bands is already over 1 at 0.3 eV, the lowest energy that is looked at, so no onset is given. A clear window, in which it stays under 1 just above the plasmon, is looked for only where the plasmon lies under 5 eV.", "At 633 nm, depending on the polarisation, it reflects 59% across c and 52% along c, a contrast of 7 points.", "The absorption of a small sphere of it in water has no strong, clear peak between 0.5 and 5 eV, but rises to 85 μm² per μm³ by 5 eV. The sphere's plasmon needs ε₁ near −3.5 and a small ε₂.", "From 0.57 eV to 1.91 eV, ε₁ is negative for one polarisation and positive for another, and that is the widest of several such stretches. But to count as hyperbolic it has to be larger in size than ε₂ in both, and no such range is 0.05 eV wide. Within that stretch it comes nearest at 1.28 eV, where ε is 10 + 38i across c and −11 + 39i along c."]}, "run_times": {"this_property": ["r²SCAN single point with independent-particle optics (12 atoms, 700 k-points, 195 bands, k·p interpolation between the k-points, spin-polarised): 86 s on 16 vCPUs (AMD EPYC)."]}}